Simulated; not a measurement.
{"material": "amorphous Sr₀.₉Lu₀.₁O₁.₀₅ on 4H-SiC", "family": "amorphous insulators on GaN and silicon carbide", "design": {"channel": "4H-SiC", "host": "Sr", "guest": "Lu", "share": 0.1, "nitrogen": 0}, "what": "one periodic stack of partly crystallised Sr₀.₉Lu₀.₁O₁.₀₅ and 4H-SiC(0001), with two interfaces", "formula": "Lu4Sr40C120H24O58Si120", "method": "Quenched from the melt with the learned potential PET-MAD, and partly relaxed in r²SCAN with the channel's inner planes held. The barriers use this stack's line-up, HSE06 edges for the channel, and dielectric-dependent PBE0 edges for the vibrating glass. The channel is two mirrored halves, whose backs are capped with hydrogen and face each other across a gap.", "check_against_measurements": {"summary": "Barriers for holes were compared with 18 photoemission values from three groups, mostly of simple oxides on GaN. A change of insulator within one group's values was 0.63 eV off, against 1.03 eV for predicting no change, but among the metal oxides alone it was hardly better than predicting no change. Barriers for electrons failed the same check (1.6 eV off, no better than no change), and oxynitrides, the interface's own dipole and the other properties are unchecked.", "properties": {"barrier for holes": {"bar": "missed, with an error in a change of 0.63 eV, where 0.5 was allowed and predicting no change gives 1.03", "least_change_taken_as_resolved": "0.65 eV"}}, "failed": {"barrier for electrons": "an error in a change of 1.63 eV, against a bar of 0.50 and 1.60 for predicting no change"}}, "known_limit": "Against 12 measured cases on GaN and SiC, ten of this method's conduction edges were within about 0.8 eV, as often high as low. MgO's was about 3 eV too low, and that of an oxide of Al and Ti 1.5 eV too high. So a change in the barrier for electrons between insulators was no better than predicting none.", "caveats": ["By our own rule, a cell is partly crystallised if its cations' strongest Bragg peak is over half a perfect crystal's. Glassy ones have 0.15 to 0.4 of it, and some lie between.", "The hybrid's gaps of these glasses can miss those of real films by about 2 eV either way. Silica's is 9.9 eV against a measured 8.9 (Afanas'ev and Stesmans, 2000), and MgO's barriers on GaN are 2.3 eV for holes and 0.1 for electrons, against a measured 1.2 and 2.8 (Supardan and colleagues, 2019)."], "quench_ps": 13.8, "partly_crystallised": true, "strongest_bragg_peak_of_the_cations": 0.517, "barriers_ev": {"electrons": 0.191, "holes": 1.023}, "r2scan_gap_at_one_k_point_ev": 1.564, "largest_force_left_ev_angstrom": 0.059, "structure_from_learned_potential": {"lattice_angstrom": [[9.228, 5.328, 0.0], [-9.228, 5.328, 0.0], [0.0, 0.0, 48.526]], "sites_fractional": [["Si", 0.9996, 0.4968, 0.5666], ["Si", 0.1661, 0.8337, 0.5654], ["Si", 0.9976, 0.9985, 0.5657], ["Si", 0.166, 0.3301, 0.5665], ["Si", 0.3324, 0.6655, 0.5568], ["Si", 0.3371, 0.1657, 0.5669], ["Si", 0.5, 0.5012, 0.5659], ["Si", 0.6715, 0.835, 0.5654], ["Si", 0.5013, 0.9982, 0.567], ["Si", 0.6654, 0.3352, 0.5661], ["Si", 0.8342, 0.6663, 0.5566], ["Si", 0.8361, 0.1657, 0.5671], ["C", 0.1645, 0.6655, 0.552], ["C", 0.3349, 0.9985, 0.5527], ["C", 0.1681, 0.1646, 0.5529], ["C", 0.3327, 0.4978, 0.5517], ["C", 0.5021, 0.8328, 0.5519], ["C", 0.4996, 0.3347, 0.5524], ["C", 0.6666, 0.6663, 0.5515], ["C", 0.8336, 0.0002, 0.5517], ["C", 0.6672, 0.1668, 0.5534], ["C", 0.8349, 0.4989, 0.5518], ["C", 0.0009, 0.8339, 0.5511], ["C", 0.001, 0.3329, 0.5527], ["Si", 0.1657, 0.6663, 0.5123], ["Si", 0.3342, 0.0006, 0.5136], ["Si", 0.1667, 0.1664, 0.5138], ["Si", 0.3327, 0.4982, 0.5123], ["Si", 0.5012, 0.8347, 0.5124], ["Si", 0.4993, 0.3328, 0.5135], ["Si", 0.6662, 0.6666, 0.5121], ["Si", 0.8337, 0.001, 0.5132], ["Si", 0.6664, 0.1665, 0.514], ["Si", 0.8333, 0.4984, 0.5123], ["Si", 0.0009, 0.8348, 0.5121], ["Si", 0.9998, 0.3325, 0.5137], ["C", 0.1667, 0.5, 0.5], ["C", 0.3333, 0.8333, 0.5], ["C", 0.1667, 1.0, 0.5], ["C", 0.3333, 0.3333, 0.5], ["C", 0.5, 0.6667, 0.5], ["C", 0.5, 0.1667, 0.5], ["C", 0.6667, 0.5, 0.5], ["C", 0.8333, 0.8333, 0.5], ["C", 0.6667, 1.0, 0.5], ["C", 0.8333, 0.3333, 0.5], ["C", 0.0, 0.6667, 0.5], ["C", 0.0, 0.1667, 0.5], ["Si", 0.1667, 0.5, 0.461], ["Si", 0.3333, 0.8333, 0.461], ["Si", 0.1667, 1.0, 0.461], ["Si", 0.3333, 0.3333, 0.461], ["Si", 0.5, 0.6667, 0.461], ["Si", 0.5, 0.1667, 0.461], ["Si", 0.6667, 0.5, 0.461], ["Si", 0.8333, 0.8333, 0.461], ["Si", 0.6667, 1.0, 0.461], ["Si", 0.8333, 0.3333, 0.461], ["Si", 0.0, 0.6667, 0.461], ["Si", 0.0, 0.1667, 0.461], ["C", 0.1667, 0.6667, 0.448], ["C", 0.3333, 0.0, 0.448], ["C", 0.1667, 0.1667, 0.448], ["C", 0.3333, 0.5, 0.448], ["C", 0.5, 0.8333, 0.448], ["C", 0.5, 0.3333, 0.448], ["C", 0.6667, 0.6667, 0.448], ["C", 0.8333, 0.0, 0.448], ["C", 0.6667, 0.1667, 0.448], ["C", 0.8333, 0.5, 0.448], ["C", 0.0, 0.8333, 0.448], ["C", 0.0, 0.3333, 0.448], ["Si", 0.1667, 0.6667, 0.4091], ["Si", 0.3333, 0.0, 0.4091], ["Si", 0.1667, 0.1667, 0.4091], ["Si", 0.3333, 0.5, 0.4091], ["Si", 0.5, 0.8333, 0.4091], ["Si", 0.5, 0.3333, 0.4091], ["Si", 0.6667, 0.6667, 0.4091], ["Si", 0.8333, 0.0, 0.4091], ["Si", 0.6667, 0.1667, 0.4091], ["Si", 0.8333, 0.5, 0.4091], ["Si", 0.0, 0.8333, 0.4091], ["Si", 0.0, 0.3333, 0.4091], ["C", 1.0, 0.5, 0.3962], ["C", 0.1667, 0.8333, 0.3962], ["C", 0.0, 0.0, 0.3962], ["C", 0.1667, 0.3333, 0.3962], ["C", 0.3333, 0.6667, 0.3962], ["C", 0.3333, 0.1667, 0.3962], ["C", 0.5, 0.5, 0.3962], ["C", 0.6667, 0.8333, 0.3962], ["C", 0.5, 1.0, 0.3962], ["C", 0.6667, 0.3333, 0.3962], ["C", 0.8333, 0.6667, 0.3962], ["C", 0.8333, 0.1667, 0.3962], ["Si", 1.0, 0.5, 0.3572], ["Si", 0.1667, 0.8333, 0.3572], ["Si", 0.0, 0.0, 0.3572], ["Si", 0.1667, 0.3333, 0.3572], ["Si", 0.3333, 0.6667, 0.3572], ["Si", 0.3333, 0.1667, 0.3572], ["Si", 0.5, 0.5, 0.3572], ["Si", 0.6667, 0.8333, 0.3572], ["Si", 0.5, 1.0, 0.3572], ["Si", 0.6667, 0.3333, 0.3572], ["Si", 0.8333, 0.6667, 0.3572], ["Si", 0.8333, 0.1667, 0.3572], ["C", 0.1667, 0.6667, 0.3442], ["C", 0.3333, 0.0, 0.3442], ["C", 0.1667, 0.1667, 0.3442], ["C", 0.3333, 0.5, 0.3442], ["C", 0.5, 0.8333, 0.3442], ["C", 0.5, 0.3333, 0.3442], ["C", 0.6667, 0.6667, 0.3442], ["C", 0.8333, 0.0, 0.3442], ["C", 0.6667, 0.1667, 0.3442], ["C", 0.8333, 0.5, 0.3442], ["C", 0.0, 0.8333, 0.3442], ["C", 0.0, 0.3333, 0.3442], ["H", 0.1667, 0.6667, 0.3221], ["H", 0.3333, 0.0, 0.3221], ["H", 0.1667, 0.1667, 0.3221], ["H", 0.3333, 0.5, 0.3221], ["H", 0.5, 0.8333, 0.3221], ["H", 0.5, 0.3333, 0.3221], ["H", 0.6667, 0.6667, 0.3221], ["H", 0.8333, 0.0, 0.3221], ["H", 0.6667, 0.1667, 0.3221], ["H", 0.8333, 0.5, 0.3221], ["H", 0.0, 0.8333, 0.3221], ["H", 0.0, 0.3333, 0.3221], ["Si", 0.9989, 0.4981, 0.9989], ["Si", 0.1707, 0.8379, 0.9982], ["Si", 0.0031, 0.0016, 0.9982], ["Si", 0.1657, 0.3351, 0.9993], ["Si", 0.3334, 0.6704, 0.0081], ["Si", 0.3338, 0.173, 0.9992], ["Si", 0.504, 0.5022, 0.0069], ["Si", 0.6608, 0.8291, 0.9982], ["Si", 0.499, 0.0036, 0.9984], ["Si", 0.6708, 0.3414, 0.9979], ["Si", 0.8387, 0.671, 0.9981], ["Si", 0.8316, 0.1669, 0.9974], ["C", 0.1654, 0.6677, 0.0129], ["C", 0.334, 0.0047, 0.0123], ["C", 0.1669, 0.1702, 0.0127], ["C", 0.335, 0.5022, 0.0133], ["C", 0.5007, 0.8369, 0.0134], ["C", 0.5017, 0.335, 0.0134], ["C", 0.6699, 0.6693, 0.0129], ["C", 0.8307, 0.9977, 0.011], ["C", 0.6668, 0.1704, 0.0116], ["C", 0.836, 0.5039, 0.0125], ["C", 0.0035, 0.8358, 0.0123], ["C", 0.9993, 0.3327, 0.0124], ["Si", 0.1654, 0.6671, 0.0525], ["Si", 0.3331, 0.0012, 0.0512], ["Si", 0.1657, 0.1663, 0.0514], ["Si", 0.333, 0.4994, 0.0533], ["Si", 0.5012, 0.8354, 0.0526], ["Si", 0.5007, 0.3327, 0.0525], ["Si", 0.6687, 0.668, 0.0523], ["Si", 0.8331, 0.9999, 0.0507], ["Si", 0.6671, 0.1679, 0.0508], ["Si", 0.8339, 0.5003, 0.0512], ["Si", 0.0009, 0.834, 0.0511], ["Si", 0.9986, 0.332, 0.0513], ["C", 0.1667, 0.5, 0.0647], ["C", 0.3333, 0.8333, 0.0647], ["C", 0.1667, 1.0, 0.0647], ["C", 0.3333, 0.3333, 0.0647], ["C", 0.5, 0.6667, 0.0647], ["C", 0.5, 0.1667, 0.0647], ["C", 0.6667, 0.5, 0.0647], ["C", 0.8333, 0.8333, 0.0647], ["C", 0.6667, 1.0, 0.0647], ["C", 0.8333, 0.3333, 0.0647], ["C", 0.0, 0.6667, 0.0647], ["C", 0.0, 0.1667, 0.0647], ["Si", 0.1667, 0.5, 0.1038], ["Si", 0.3333, 0.8333, 0.1038], ["Si", 0.1667, 1.0, 0.1038], ["Si", 0.3333, 0.3333, 0.1038], ["Si", 0.5, 0.6667, 0.1038], ["Si", 0.5, 0.1667, 0.1038], ["Si", 0.6667, 0.5, 0.1038], ["Si", 0.8333, 0.8333, 0.1038], ["Si", 0.6667, 1.0, 0.1038], ["Si", 0.8333, 0.3333, 0.1038], ["Si", 0.0, 0.6667, 0.1038], ["Si", 0.0, 0.1667, 0.1038], ["C", 0.1667, 0.6667, 0.1168], ["C", 0.3333, 0.0, 0.1168], ["C", 0.1667, 0.1667, 0.1168], ["C", 0.3333, 0.5, 0.1168], ["C", 0.5, 0.8333, 0.1168], ["C", 0.5, 0.3333, 0.1168], ["C", 0.6667, 0.6667, 0.1168], ["C", 0.8333, 0.0, 0.1168], ["C", 0.6667, 0.1667, 0.1168], ["C", 0.8333, 0.5, 0.1168], ["C", 0.0, 0.8333, 0.1168], ["C", 0.0, 0.3333, 0.1168], ["Si", 0.1667, 0.6667, 0.1557], ["Si", 0.3333, 0.0, 0.1557], ["Si", 0.1667, 0.1667, 0.1557], ["Si", 0.3333, 0.5, 0.1557], ["Si", 0.5, 0.8333, 0.1557], ["Si", 0.5, 0.3333, 0.1557], ["Si", 0.6667, 0.6667, 0.1557], ["Si", 0.8333, 0.0, 0.1557], ["Si", 0.6667, 0.1667, 0.1557], ["Si", 0.8333, 0.5, 0.1557], ["Si", 0.0, 0.8333, 0.1557], ["Si", 0.0, 0.3333, 0.1557], ["C", 1.0, 0.5, 0.1685], ["C", 0.1667, 0.8333, 0.1685], ["C", 0.0, 0.0, 0.1685], ["C", 0.1667, 0.3333, 0.1685], ["C", 0.3333, 0.6667, 0.1685], ["C", 0.3333, 0.1667, 0.1685], ["C", 0.5, 0.5, 0.1685], ["C", 0.6667, 0.8333, 0.1685], ["C", 0.5, 1.0, 0.1685], ["C", 0.6667, 0.3333, 0.1685], ["C", 0.8333, 0.6667, 0.1685], ["C", 0.8333, 0.1667, 0.1685], ["Si", 1.0, 0.5, 0.2075], ["Si", 0.1667, 0.8333, 0.2075], ["Si", 0.0, 0.0, 0.2075], ["Si", 0.1667, 0.3333, 0.2075], ["Si", 0.3333, 0.6667, 0.2075], ["Si", 0.3333, 0.1667, 0.2075], ["Si", 0.5, 0.5, 0.2075], ["Si", 0.6667, 0.8333, 0.2075], ["Si", 0.5, 1.0, 0.2075], ["Si", 0.6667, 0.3333, 0.2075], ["Si", 0.8333, 0.6667, 0.2075], ["Si", 0.8333, 0.1667, 0.2075], ["C", 0.1667, 0.6667, 0.2205], ["C", 0.3333, 0.0, 0.2205], ["C", 0.1667, 0.1667, 0.2205], ["C", 0.3333, 0.5, 0.2205], ["C", 0.5, 0.8333, 0.2205], ["C", 0.5, 0.3333, 0.2205], ["C", 0.6667, 0.6667, 0.2205], ["C", 0.8333, 0.0, 0.2205], ["C", 0.6667, 0.1667, 0.2205], ["C", 0.8333, 0.5, 0.2205], ["C", 0.0, 0.8333, 0.2205], ["C", 0.0, 0.3333, 0.2205], ["H", 0.1667, 0.6667, 0.2426], ["H", 0.3333, 0.0, 0.2426], ["H", 0.1667, 0.1667, 0.2426], ["H", 0.3333, 0.5, 0.2426], ["H", 0.5, 0.8333, 0.2426], ["H", 0.5, 0.3333, 0.2426], ["H", 0.6667, 0.6667, 0.2426], ["H", 0.8333, 0.0, 0.2426], ["H", 0.6667, 0.1667, 0.2426], ["H", 0.8333, 0.5, 0.2426], ["H", 0.0, 0.8333, 0.2426], ["H", 0.0, 0.3333, 0.2426], ["Sr", 0.8374, 0.1659, 0.7553], ["O", 0.6734, 0.3564, 0.5988], ["O", 0.1069, 0.395, 0.7158], ["Sr", 0.0166, 0.1082, 0.8687], ["O", 0.379, 0.8087, 0.7201], ["Sr", 0.7134, 0.4673, 0.7538], ["Sr", 0.3668, 0.57, 0.8715], ["Sr", 0.5269, 0.3875, 0.6328], ["O", 0.4601, 0.2811, 0.9121], ["Sr", 0.05, 0.1566, 0.6959], ["O", 0.492, 0.9388, 0.9037], ["O", 0.4387, 0.1603, 0.8391], ["O", 0.9464, 0.8641, 0.8359], ["O", 0.8348, 0.6055, 0.8963], ["O", 0.1932, 0.0005, 0.8828], ["O", 0.7887, 0.905, 0.8875], ["O", 0.8222, 0.9633, 0.7233], ["O", 0.6068, 0.9752, 0.7798], ["O", 0.925, 0.4168, 0.7765], ["O", 0.2094, 0.6669, 0.6522], ["Sr", 0.3986, 0.7536, 0.9383], ["Sr", 0.9595, 0.6539, 0.8084], ["O", 0.8448, 0.1629, 0.6002], ["O", 0.1893, 0.3628, 0.9667], ["O", 0.4993, 0.5222, 0.5985], ["Sr", 0.4522, 0.6941, 0.6235], ["Sr", 0.1692, 0.1387, 0.6296], ["Sr", 0.5347, 0.4348, 0.8197], ["O", 0.9557, 0.6571, 0.7199], ["Sr", 0.8191, 0.9689, 0.9373], ["Sr", 0.5707, 0.7382, 0.7515], ["Sr", 0.0086, 0.6609, 0.9336], ["O", 0.4908, 0.9851, 0.9658], ["Sr", 0.7302, 0.8831, 0.8158], ["Lu", 0.7982, 0.731, 0.8671], ["O", 0.3434, 0.1976, 0.9663], ["Lu", 0.6686, 0.01, 0.8753], ["O", 0.0722, 0.1527, 0.7796], ["Lu", 0.3229, 0.3452, 0.9355], ["O", 0.2638, 0.3111, 0.8483], ["O", 0.4792, 0.2825, 0.7762], ["Sr", 0.1735, 0.8482, 0.6964], ["O", 0.5023, 0.9796, 0.6001], ["Sr", 0.6521, 0.5332, 0.9317], ["O", 0.8779, 0.1939, 0.6633], ["Sr", 0.9854, 0.9073, 0.7534], ["Sr", 0.4627, 0.265, 0.6969], ["O", 0.6666, 0.826, 0.5981], ["O", 0.831, 0.1676, 0.964], ["O", 0.7593, 0.7066, 0.7766], ["O", 0.4866, 0.1074, 0.6637], ["Sr", 0.1358, 0.5896, 0.7477], ["Sr", 0.2017, 0.061, 0.8121], ["Sr", 0.4251, 0.0404, 0.7536], ["Sr", 0.0743, 0.4015, 0.6347], ["O", 0.4372, 0.5541, 0.9192], ["O", 0.9882, 0.9815, 0.5984], ["Lu", 0.3558, 0.2069, 0.8737], ["Sr", 0.6929, 0.2, 0.6309], ["O", 0.238, 0.0846, 0.7212], ["O", 0.6678, 0.2279, 0.7235], ["O", 0.6302, 0.8012, 0.9656], ["Sr", 0.8746, 0.4007, 0.6954], ["O", 0.8068, 0.2149, 0.8988], ["O", 0.1483, 0.8225, 0.598], ["O", 0.5338, 0.5256, 0.72], ["Sr", 0.3454, 0.5693, 0.6911], ["O", 0.1438, 0.221, 0.9117], ["O", 0.1787, 0.3366, 0.5995], ["O", 0.0148, 0.0051, 0.9651], ["O", 0.3511, 0.1646, 0.6004], ["Sr", 0.2795, 0.8333, 0.8716], ["O", 0.5072, 0.8768, 0.8448], ["Sr", 0.6101, 0.9868, 0.6942], ["O", 0.1798, 0.8318, 0.9651], ["Sr", 0.7606, 0.695, 0.691], ["O", 0.1661, 0.6141, 0.9037], ["Sr", 0.1995, 0.0181, 0.9337], ["O", 0.1967, 0.8667, 0.7838], ["O", 0.9966, 0.5032, 0.5995], ["Sr", 0.0148, 0.3445, 0.9314], ["Sr", 0.6548, 0.1936, 0.8165], ["O", 0.2978, 0.3387, 0.6634], ["O", 0.8347, 0.6779, 0.9651], ["Sr", 0.0934, 0.3764, 0.8092], ["Sr", 0.2962, 0.331, 0.7541], ["O", 0.1438, 0.6047, 0.8356], ["Sr", 0.8208, 0.9587, 0.6344], ["O", 0.5994, 0.7787, 0.6634], ["Sr", 0.3221, 0.9301, 0.6326], ["O", 0.7644, 0.4558, 0.8326], ["O", 0.0082, 0.5019, 0.9661], ["O", 0.3155, 0.556, 0.7778], ["O", 0.7545, 0.4906, 0.6616], ["O", 0.0227, 0.9013, 0.6602], ["Sr", 0.6062, 0.1696, 0.932], ["O", 0.5993, 0.6441, 0.8475], ["Sr", 0.3528, 0.7729, 0.8053], ["Sr", 0.9646, 0.6691, 0.6314], ["Sr", 0.9118, 0.4499, 0.87], ["O", 0.665, 0.359, 0.9653], ["O", 0.8285, 0.1363, 0.8397]]}, "structure_after_r2scan": {"lattice_angstrom": [[9.228, 5.328, 0.0], [-9.228, 5.328, 0.0], [0.0, 0.0, 48.526]], "sites_fractional": [["Si", 0.9986, 0.4966, 0.5661], ["Si", 0.165, 0.8323, 0.5651], ["Si", 0.9963, 0.9972, 0.5657], ["Si", 0.1654, 0.3316, 0.5663], ["Si", 0.3317, 0.6653, 0.5562], ["Si", 0.3359, 0.1654, 0.5671], ["Si", 0.4997, 0.5016, 0.5659], ["Si", 0.6705, 0.8349, 0.5654], ["Si", 0.4992, 0.9973, 0.567], ["Si", 0.6646, 0.3343, 0.5663], ["Si", 0.8336, 0.6662, 0.5566], ["Si", 0.8357, 0.1654, 0.5671], ["C", 0.1641, 0.6648, 0.5516], ["C", 0.3337, 0.9985, 0.5527], ["C", 0.1672, 0.165, 0.5532], ["C", 0.3325, 0.4981, 0.5515], ["C", 0.5012, 0.8327, 0.5519], ["C", 0.4988, 0.3343, 0.5527], ["C", 0.6663, 0.6664, 0.5515], ["C", 0.8329, 0.9999, 0.5518], ["C", 0.6664, 0.166, 0.5536], ["C", 0.8334, 0.4984, 0.5517], ["C", 0.0003, 0.8334, 0.5509], ["C", 0.0001, 0.3327, 0.5524], ["Si", 0.1657, 0.6661, 0.5122], ["Si", 0.334, 0.0006, 0.5138], ["Si", 0.1663, 0.1663, 0.514], ["Si", 0.3326, 0.4981, 0.5122], ["Si", 0.5011, 0.8347, 0.5124], ["Si", 0.4993, 0.3328, 0.5137], ["Si", 0.6664, 0.6666, 0.5122], ["Si", 0.8336, 0.0007, 0.5134], ["Si", 0.666, 0.1664, 0.5142], ["Si", 0.833, 0.4984, 0.5124], ["Si", 0.0007, 0.8346, 0.5121], ["Si", 0.9996, 0.3323, 0.5137], ["C", 0.1667, 0.5, 0.5], ["C", 0.3333, 0.8333, 0.5], ["C", 0.1667, 1.0, 0.5], ["C", 0.3333, 0.3333, 0.5], ["C", 0.5, 0.6667, 0.5], ["C", 0.5, 0.1667, 0.5], ["C", 0.6667, 0.5, 0.5], ["C", 0.8333, 0.8333, 0.5], ["C", 0.6667, 1.0, 0.5], ["C", 0.8333, 0.3333, 0.5], ["C", 0.0, 0.6667, 0.5], ["C", 0.0, 0.1667, 0.5], ["Si", 0.1667, 0.5, 0.461], ["Si", 0.3333, 0.8333, 0.461], ["Si", 0.1667, 1.0, 0.461], ["Si", 0.3333, 0.3333, 0.461], ["Si", 0.5, 0.6667, 0.461], ["Si", 0.5, 0.1667, 0.461], ["Si", 0.6667, 0.5, 0.461], ["Si", 0.8333, 0.8333, 0.461], ["Si", 0.6667, 1.0, 0.461], ["Si", 0.8333, 0.3333, 0.461], ["Si", 0.0, 0.6667, 0.461], ["Si", 0.0, 0.1667, 0.461], ["C", 0.1667, 0.6667, 0.448], ["C", 0.3333, 0.0, 0.448], ["C", 0.1667, 0.1667, 0.448], ["C", 0.3333, 0.5, 0.448], ["C", 0.5, 0.8333, 0.448], ["C", 0.5, 0.3333, 0.448], ["C", 0.6667, 0.6667, 0.448], ["C", 0.8333, 0.0, 0.448], ["C", 0.6667, 0.1667, 0.448], ["C", 0.8333, 0.5, 0.448], ["C", 0.0, 0.8333, 0.448], ["C", 0.0, 0.3333, 0.448], ["Si", 0.1667, 0.6667, 0.4091], ["Si", 0.3333, 0.0, 0.4091], ["Si", 0.1667, 0.1667, 0.4091], ["Si", 0.3333, 0.5, 0.4091], ["Si", 0.5, 0.8333, 0.4091], ["Si", 0.5, 0.3333, 0.4091], ["Si", 0.6667, 0.6667, 0.4091], ["Si", 0.8333, 0.0, 0.4091], ["Si", 0.6667, 0.1667, 0.4091], ["Si", 0.8333, 0.5, 0.4091], ["Si", 0.0, 0.8333, 0.4091], ["Si", 0.0, 0.3333, 0.4091], ["C", 1.0, 0.5, 0.3962], ["C", 0.1667, 0.8333, 0.3962], ["C", 0.0, 0.0, 0.3962], ["C", 0.1667, 0.3333, 0.3962], ["C", 0.3333, 0.6667, 0.3962], ["C", 0.3333, 0.1667, 0.3962], ["C", 0.5, 0.5, 0.3962], ["C", 0.6667, 0.8333, 0.3962], ["C", 0.5, 1.0, 0.3962], ["C", 0.6667, 0.3333, 0.3962], ["C", 0.8333, 0.6667, 0.3962], ["C", 0.8333, 0.1667, 0.3962], ["Si", 1.0, 0.5, 0.3572], ["Si", 0.1667, 0.8333, 0.3572], ["Si", 0.0, 0.0, 0.3572], ["Si", 0.1667, 0.3333, 0.3572], ["Si", 0.3333, 0.6667, 0.3572], ["Si", 0.3333, 0.1667, 0.3572], ["Si", 0.5, 0.5, 0.3572], ["Si", 0.6667, 0.8333, 0.3572], ["Si", 0.5, 1.0, 0.3572], ["Si", 0.6667, 0.3333, 0.3572], ["Si", 0.8333, 0.6667, 0.3572], ["Si", 0.8333, 0.1667, 0.3572], ["C", 0.1667, 0.6667, 0.3442], ["C", 0.3333, 0.0, 0.3442], ["C", 0.1667, 0.1667, 0.3442], ["C", 0.3333, 0.5, 0.3442], ["C", 0.5, 0.8333, 0.3442], ["C", 0.5, 0.3333, 0.3442], ["C", 0.6667, 0.6667, 0.3442], ["C", 0.8333, 0.0, 0.3442], ["C", 0.6667, 0.1667, 0.3442], ["C", 0.8333, 0.5, 0.3442], ["C", 0.0, 0.8333, 0.3442], ["C", 0.0, 0.3333, 0.3442], ["H", 0.1667, 0.6667, 0.3221], ["H", 0.3333, 0.0, 0.3221], ["H", 0.1667, 0.1667, 0.3221], ["H", 0.3333, 0.5, 0.3221], ["H", 0.5, 0.8333, 0.3221], ["H", 0.5, 0.3333, 0.3221], ["H", 0.6667, 0.6667, 0.3221], ["H", 0.8333, 0.0, 0.3221], ["H", 0.6667, 0.1667, 0.3221], ["H", 0.8333, 0.5, 0.3221], ["H", 0.0, 0.8333, 0.3221], ["H", 0.0, 0.3333, 0.3221], ["Si", 0.9981, 0.4964, 0.9989], ["Si", 0.1692, 0.8363, 0.9984], ["Si", 0.0005, 0.9998, 0.9981], ["Si", 0.1648, 0.3332, 0.9996], ["Si", 0.3329, 0.6692, 0.0087], ["Si", 0.3318, 0.1699, 0.9993], ["Si", 0.5033, 0.5011, 0.0082], ["Si", 0.6596, 0.8271, 0.9986], ["Si", 0.4975, 0.0012, 0.9984], ["Si", 0.6697, 0.339, 0.9979], ["Si", 0.8379, 0.6687, 0.9979], ["Si", 0.8303, 0.1655, 0.9977], ["C", 0.1648, 0.6664, 0.0129], ["C", 0.3331, 0.0028, 0.0123], ["C", 0.1654, 0.1681, 0.0127], ["C", 0.334, 0.5008, 0.0138], ["C", 0.5, 0.8353, 0.0136], ["C", 0.5004, 0.3335, 0.0133], ["C", 0.6696, 0.6677, 0.013], ["C", 0.8296, 0.9966, 0.0112], ["C", 0.6655, 0.1686, 0.0116], ["C", 0.8351, 0.502, 0.0124], ["C", 0.0019, 0.8344, 0.0122], ["C", 0.9986, 0.3314, 0.0125], ["Si", 0.1653, 0.667, 0.0524], ["Si", 0.3327, 0.0008, 0.0511], ["Si", 0.165, 0.1656, 0.0513], ["Si", 0.3327, 0.4991, 0.0536], ["Si", 0.5009, 0.8352, 0.0526], ["Si", 0.5005, 0.3325, 0.0525], ["Si", 0.6688, 0.6676, 0.0524], ["Si", 0.8327, 0.9995, 0.0506], ["Si", 0.6668, 0.1676, 0.0507], ["Si", 0.8338, 0.4998, 0.051], ["Si", 0.0008, 0.8338, 0.0509], ["Si", 0.9982, 0.3314, 0.0512], ["C", 0.1667, 0.5, 0.0647], ["C", 0.3333, 0.8333, 0.0647], ["C", 0.1667, 1.0, 0.0647], ["C", 0.3333, 0.3333, 0.0647], ["C", 0.5, 0.6667, 0.0647], ["C", 0.5, 0.1667, 0.0647], ["C", 0.6667, 0.5, 0.0647], ["C", 0.8333, 0.8333, 0.0647], ["C", 0.6667, 1.0, 0.0647], ["C", 0.8333, 0.3333, 0.0647], ["C", 0.0, 0.6667, 0.0647], ["C", 0.0, 0.1667, 0.0647], ["Si", 0.1667, 0.5, 0.1038], ["Si", 0.3333, 0.8333, 0.1038], ["Si", 0.1667, 1.0, 0.1038], ["Si", 0.3333, 0.3333, 0.1038], ["Si", 0.5, 0.6667, 0.1038], ["Si", 0.5, 0.1667, 0.1038], ["Si", 0.6667, 0.5, 0.1038], ["Si", 0.8333, 0.8333, 0.1038], ["Si", 0.6667, 1.0, 0.1038], ["Si", 0.8333, 0.3333, 0.1038], ["Si", 0.0, 0.6667, 0.1038], ["Si", 0.0, 0.1667, 0.1038], ["C", 0.1667, 0.6667, 0.1168], ["C", 0.3333, 0.0, 0.1168], ["C", 0.1667, 0.1667, 0.1168], ["C", 0.3333, 0.5, 0.1168], ["C", 0.5, 0.8333, 0.1168], ["C", 0.5, 0.3333, 0.1168], ["C", 0.6667, 0.6667, 0.1168], ["C", 0.8333, 0.0, 0.1168], ["C", 0.6667, 0.1667, 0.1168], ["C", 0.8333, 0.5, 0.1168], ["C", 0.0, 0.8333, 0.1168], ["C", 0.0, 0.3333, 0.1168], ["Si", 0.1667, 0.6667, 0.1557], ["Si", 0.3333, 0.0, 0.1557], ["Si", 0.1667, 0.1667, 0.1557], ["Si", 0.3333, 0.5, 0.1557], ["Si", 0.5, 0.8333, 0.1557], ["Si", 0.5, 0.3333, 0.1557], ["Si", 0.6667, 0.6667, 0.1557], ["Si", 0.8333, 0.0, 0.1557], ["Si", 0.6667, 0.1667, 0.1557], ["Si", 0.8333, 0.5, 0.1557], ["Si", 0.0, 0.8333, 0.1557], ["Si", 0.0, 0.3333, 0.1557], ["C", 1.0, 0.5, 0.1685], ["C", 0.1667, 0.8333, 0.1685], ["C", 0.0, 0.0, 0.1685], ["C", 0.1667, 0.3333, 0.1685], ["C", 0.3333, 0.6667, 0.1685], ["C", 0.3333, 0.1667, 0.1685], ["C", 0.5, 0.5, 0.1685], ["C", 0.6667, 0.8333, 0.1685], ["C", 0.5, 1.0, 0.1685], ["C", 0.6667, 0.3333, 0.1685], ["C", 0.8333, 0.6667, 0.1685], ["C", 0.8333, 0.1667, 0.1685], ["Si", 1.0, 0.5, 0.2075], ["Si", 0.1667, 0.8333, 0.2075], ["Si", 0.0, 0.0, 0.2075], ["Si", 0.1667, 0.3333, 0.2075], ["Si", 0.3333, 0.6667, 0.2075], ["Si", 0.3333, 0.1667, 0.2075], ["Si", 0.5, 0.5, 0.2075], ["Si", 0.6667, 0.8333, 0.2075], ["Si", 0.5, 1.0, 0.2075], ["Si", 0.6667, 0.3333, 0.2075], ["Si", 0.8333, 0.6667, 0.2075], ["Si", 0.8333, 0.1667, 0.2075], ["C", 0.1667, 0.6667, 0.2205], ["C", 0.3333, 0.0, 0.2205], ["C", 0.1667, 0.1667, 0.2205], ["C", 0.3333, 0.5, 0.2205], ["C", 0.5, 0.8333, 0.2205], ["C", 0.5, 0.3333, 0.2205], ["C", 0.6667, 0.6667, 0.2205], ["C", 0.8333, 0.0, 0.2205], ["C", 0.6667, 0.1667, 0.2205], ["C", 0.8333, 0.5, 0.2205], ["C", 0.0, 0.8333, 0.2205], ["C", 0.0, 0.3333, 0.2205], ["H", 0.1667, 0.6667, 0.2426], ["H", 0.3333, 0.0, 0.2426], ["H", 0.1667, 0.1667, 0.2426], ["H", 0.3333, 0.5, 0.2426], ["H", 0.5, 0.8333, 0.2426], ["H", 0.5, 0.3333, 0.2426], ["H", 0.6667, 0.6667, 0.2426], ["H", 0.8333, 0.0, 0.2426], ["H", 0.6667, 0.1667, 0.2426], ["H", 0.8333, 0.5, 0.2426], ["H", 0.0, 0.8333, 0.2426], ["H", 0.0, 0.3333, 0.2426], ["Sr", 0.8382, 0.1541, 0.7548], ["O", 0.6722, 0.3532, 0.5991], ["O", 0.1086, 0.3758, 0.7162], ["Sr", 0.0145, 0.0949, 0.869], ["O", 0.3786, 0.7884, 0.7199], ["Sr", 0.7145, 0.45, 0.7543], ["Sr", 0.3488, 0.5458, 0.8718], ["Sr", 0.5315, 0.3947, 0.6329], ["O", 0.4591, 0.2751, 0.9124], ["Sr", 0.0483, 0.1359, 0.6957], ["O", 0.4952, 0.9265, 0.9039], ["O", 0.4364, 0.1587, 0.8391], ["O", 0.9431, 0.8515, 0.8361], ["O", 0.8328, 0.5939, 0.8959], ["O", 0.1938, 0.9904, 0.8836], ["O", 0.7864, 0.8901, 0.8879], ["O", 0.8229, 0.9455, 0.7224], ["O", 0.6107, 0.9623, 0.7791], ["O", 0.9276, 0.4065, 0.7763], ["O", 0.1958, 0.6665, 0.6518], ["Sr", 0.3942, 0.7439, 0.9383], ["Sr", 0.9576, 0.6417, 0.8079], ["O", 0.8468, 0.1639, 0.6002], ["O", 0.1929, 0.3649, 0.9671], ["O", 0.4974, 0.5242, 0.5985], ["Sr", 0.4475, 0.6981, 0.6236], ["Sr", 0.1648, 0.1474, 0.6288], ["Sr", 0.5335, 0.4217, 0.8196], ["O", 0.9575, 0.6422, 0.7191], ["Sr", 0.8098, 0.9663, 0.9372], ["Sr", 0.5715, 0.7233, 0.7517], ["Sr", 0.0085, 0.6568, 0.9333], ["O", 0.489, 0.9788, 0.9659], ["Sr", 0.7388, 0.8807, 0.8146], ["Lu", 0.7896, 0.7153, 0.8663], ["O", 0.3406, 0.1917, 0.9664], ["Lu", 0.6717, 0.0008, 0.8753], ["O", 0.0692, 0.1358, 0.7797], ["Lu", 0.3209, 0.3382, 0.9355], ["O", 0.2546, 0.2971, 0.8488], ["O", 0.4786, 0.2686, 0.7759], ["Sr", 0.1784, 0.8297, 0.6956], ["O", 0.4971, 0.9769, 0.6003], ["Sr", 0.6526, 0.5285, 0.9311], ["O", 0.8837, 0.1846, 0.6623], ["Sr", 0.9889, 0.8928, 0.7529], ["Sr", 0.4636, 0.2499, 0.6967], ["O", 0.6624, 0.8263, 0.5982], ["O", 0.8289, 0.1658, 0.9644], ["O", 0.766, 0.6946, 0.7764], ["O", 0.4904, 0.0865, 0.6651], ["Sr", 0.1386, 0.573, 0.7474], ["Sr", 0.1979, 0.0483, 0.8124], ["Sr", 0.4228, 0.0279, 0.7539], ["Sr", 0.0639, 0.3994, 0.6338], ["O", 0.4354, 0.5474, 0.9199], ["O", 0.9868, 0.9775, 0.5983], ["Lu", 0.3525, 0.1989, 0.874], ["Sr", 0.6889, 0.192, 0.6309], ["O", 0.2403, 0.0688, 0.7216], ["O", 0.6706, 0.2161, 0.7238], ["O", 0.6264, 0.7956, 0.9662], ["Sr", 0.8761, 0.3891, 0.6954], ["O", 0.8052, 0.202, 0.8996], ["O", 0.1455, 0.8163, 0.5975], ["O", 0.5343, 0.5125, 0.7199], ["Sr", 0.3508, 0.5505, 0.6917], ["O", 0.1424, 0.2168, 0.9117], ["O", 0.1799, 0.3437, 0.5993], ["O", 0.008, 0.0029, 0.965], ["O", 0.3481, 0.1637, 0.6006], ["Sr", 0.2849, 0.8282, 0.8714], ["O", 0.5162, 0.8997, 0.8426], ["Sr", 0.606, 0.9696, 0.6946], ["O", 0.1768, 0.8289, 0.9652], ["Sr", 0.7614, 0.6827, 0.692], ["O", 0.166, 0.6048, 0.9043], ["Sr", 0.192, 0.0123, 0.9341], ["O", 0.1993, 0.855, 0.7844], ["O", 0.9942, 0.5032, 0.5989], ["Sr", 0.0142, 0.3404, 0.9317], ["Sr", 0.6438, 0.1672, 0.8177], ["O", 0.3117, 0.3301, 0.6639], ["O", 0.8335, 0.6742, 0.9649], ["Sr", 0.089, 0.359, 0.8095], ["Sr", 0.2941, 0.3152, 0.7541], ["O", 0.1512, 0.5921, 0.8369], ["Sr", 0.8199, 0.9489, 0.6348], ["O", 0.5974, 0.7621, 0.6631], ["Sr", 0.313, 0.9387, 0.6321], ["O", 0.764, 0.4473, 0.8329], ["O", 0.0088, 0.5004, 0.9661], ["O", 0.3165, 0.5411, 0.7775], ["O", 0.7567, 0.4787, 0.6615], ["O", 0.0304, 0.9045, 0.6594], ["Sr", 0.6029, 0.1623, 0.932], ["O", 0.5878, 0.6341, 0.8473], ["Sr", 0.3546, 0.7583, 0.8053], ["Sr", 0.969, 0.6665, 0.632], ["Sr", 0.9112, 0.4396, 0.8694], ["O", 0.662, 0.354, 0.9652], ["O", 0.8355, 0.1285, 0.84]]}, "definitions": "The barrier for holes is the channel's valence edge less the insulator's, and that for electrons is the insulator's conduction edge less the channel's. By our own rule, the glass's valence edge passes over one filled level for every 20 anions, which in oxides usually puts it 0.2 to 0.7 eV under the highest, and with nitrogen can put it further. Its conduction edge passes over up to as many empty levels that are spread over fewer than ten atoms.", "run_times": ["r²SCAN and HSE06 on the channel's crystal (8 atoms): 8 s on 16 vCPUs (Intel Xeon).", "melt, quench and vibrations of the glass with PET-MAD, 6 runs (90 atoms): 527 to 1,215 s each on 4 vCPUs (Intel Xeon).", "r²SCAN relaxation of the glass in the DFT code, 6 runs (90 atoms): 305 to 1,094 s each on 16 vCPUs (Intel Xeon).", "levels of the glass in the DFT code, once with HSE06 and twice with dielectric-dependent PBE0, 6 runs (90 atoms): 444 to 927 s each on 16 vCPUs (Intel Xeon).", "melt and quench of the insulator on the channel with PET-MAD, 10 runs (270 atoms): 503 to 1,944 s each on 16 vCPUs (AMD EPYC, Intel Xeon).", "r²SCAN relaxation of the stack in the DFT code, 10 runs (366 atoms): 303 to 903 s each on 16 vCPUs (Intel Xeon)."]}